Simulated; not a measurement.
{"formula": "Y2ScIn3Te6", "space_group": "C2/m", "property": "plasma frequency and Fermi velocity", "method": {"name": "r²SCAN+rVV10", "program": "The DFT code and BoltzTraP2 26.3.1", "known_error": "In our tests on 28 metals, its plasma frequencies missed the measured ones by 13% in the median and were mostly too high, most of all in the magnets Fe and FeSn, at 1.7 and 2.6 times the measured."}, "notes": ["BoltzTraP2 interpolated the bands from 424 irreducible k-points. The sums over the Fermi surface are at 300 K, without spin–orbit coupling. The plasma frequency is Drude's, unscreened. All electrons are taken to have one mean free path λ, which isn't calculated. Correlations that make electrons heavier are left out."], "caution": "Some of these results are doubtful; see the notes after them.", "values": {"plasma_frequency_eV": 0.56, "rms_fermi_velocity_1e5_m_per_s": 2.9, "resistivity_times_mean_free_path_1e-16_ohm_m2": 626, "lowest_plasma_frequency_eV": 0.53, "highest_plasma_frequency_eV": 0.58, "resistivity_times_mean_free_path_along_best_axis_1e-16_ohm_m2": 501, "resistivity_times_mean_free_path_along_worst_axis_1e-16_ohm_m2": 871}, "structure": {"cell": {"a": 7.487, "b": 12.955, "c": 8.353, "beta": 107.35}, "sites": [["Y", "4g", 0, 0.334, 0], ["Sc", "2a", 0, 0, 0], ["In", "2d", 0, 0.5, 0.5], ["In", "4h", 0, 0.1706, 0.5], ["Te", "4i", 0.2483, 0, 0.7786], ["Te", "8j", 0.233, 0.1609, 0.2167]], "relaxed_in": "r²SCAN+rVV10", "starting_structure": "a calculated one from the Alexandria database"}, "ground_state": {"method": "r²SCAN+rVV10", "program": "dft", "energy_above_hull_meV_per_atom": 24, "magnetic_order": "none"}, "notes_on_the_results": {"notes": ["The plasma frequency is 0.58 eV at 13° from the normal to the ab plane, 0.56 at 13° from a and 0.53 along b, with a root mean square of 0.56. On their own k-mesh, these sums have 0.045 states per eV and atom at the Fermi level.", "The resistivity times λ is 501 × 10⁻¹⁶ Ω m² along a, 607 along b and 871 normal to the ab plane, with a harmonic mean of 626.", "In this method it has few carriers, whose number rests on a slight overlap of the bands, so these figures are only rough.", "The remaining notes are on the crystal's structure and ground state.", "The ground state's bands, in r²SCAN+rVV10, touch or overlap only slightly, and that functional can close a real gap."]}, "run_times": {"this_property": ["r²SCAN+rVV10 single point with band energies, 5 runs (12 atoms, 135 k-points): from 15 s (bands at 63 k-points) to 43 s (bands at 424 k-points) on 16 vCPUs (AMD EPYC), summing to 2.5 min.", "BoltzTraP2, band interpolation and Boltzmann transport, 3 runs (12 atoms, 4 bands): from 2 s (63 irreducible k-points) to 3 s (424 irreducible k-points) on 4 vCPUs, summing to 7 s.", "Together these used 40 vCPU-minutes."]}}